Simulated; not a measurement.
{"formula": "Zn2InGaO5", "space_group": "P6_3/mmc", "property": "Seebeck coefficient against doping and temperature", "of": {"carriers": "holes"}, "method": {"name": "Boltzmann equation at a constant relaxation time, on HSE06's bands with spin–orbit coupling, as our own script fitted them to its levels and r²SCAN's", "program": "The DFT code and BoltzTraP2 26.3.1", "known_error": "In our only tests with gaps over 1 eV in r²SCAN, on three oxides and TiCoSb, whose gaps reach 2.2 eV, it fell short of all 14 measured coefficients, typically by a third. Our checks add no k-points between the lines that a note describes, so a value can occasionally be off by several times what they show, above all where many bands cross near an edge, as in a supercell."}, "notes": ["Each mass is that of one parabolic band with as many holes and the same conductivity or Seebeck coefficient.", "While one sign of carrier conducts, the coefficient depends on how the relaxation time changes with energy, and not on its length. The second set of values has scattering in proportion to the density of states, which in doped crystals missed measurements by more, nearly always falling short, and sometimes had the wrong sign.", "Doping only moves the Fermi level in the static crystal's bands, which is crude at 10²¹ per cm³. Phonon drag and polarons are left out, and whether the crystal can be so doped or so heated isn't calculated.", "The remaining notes are on the crystal's structure and ground state.", "The gap of an oxide of Zn, Cd, In or tetravalent Sn in r²SCAN is often half the real one."], "caution": "Some of these results are doubtful; see the notes after them.", "values": {"net_doping_per_cm3": [1e+18, 1e+19, 1e+20, 1e+21], "seebeck_coefficient_microvolt_per_K": {"300 K": [713, 515, 322, 158], "600 K": [830, 631, 434, 244], "900 K": [877, 679, 480, 284]}, "seebeck_coefficient_with_scattering_by_density_of_states_microvolt_per_K": {"300 K": [638, 440, 247, 99], "600 K": [746, 548, 352, 168], "900 K": [807, 608, 411, 219]}, "seebeck_coefficient_by_axis_microvolt_per_K": {"a": {"300 K": [714, 516, 322, 156], "600 K": [825, 627, 430, 240], "900 K": [871, 673, 474, 278]}, "c": {"300 K": [null, null, null, null], "600 K": [null, null, null, null], "900 K": [null, null, null, null]}}, "conductivity_over_relaxation_time_1e18_per_ohm_m_s": {"300 K": [0.0075, 0.075, 0.75, 7.4], "600 K": [0.0073, 0.073, 0.73, 7.3], "900 K": [0.0065, 0.065, 0.65, 6.4]}, "conductivity_over_relaxation_time_by_axis_1e18_per_ohm_m_s": {"a": {"300 K": [0.011, 0.11, 1.1, 11], "600 K": [0.011, 0.11, 1.1, 10], "900 K": [0.0092, 0.092, 0.92, 9.0]}, "c": {"300 K": [null, null, null, null], "600 K": [null, null, null, null], "900 K": [null, null, null, null]}}, "fermi_level_below_the_valence_band_top_eV": {"300 K": [-0.14, -0.08, -0.02, 0.06], "600 K": [-0.35, -0.23, -0.11, 0.02], "900 K": [-0.59, -0.41, -0.23, -0.05]}, "conductivity_mass_in_electron_masses": {"300 K": [3.8, 3.8, 3.8, 3.8], "600 K": [3.8, 3.8, 3.8, 3.9], "900 K": [4.3, 4.3, 4.3, 4.4]}, "seebeck_mass_in_electron_masses": {"300 K": [5.5, 5.5, 5.6, 6.6], "600 K": [6.7, 6.8, 6.8, 7.0], "900 K": [6.5, 6.5, 6.5, 6.5]}, "highest_power_factor_over_relaxation_time_1e10_W_per_m_K2_s": {"300 K": 18, "600 K": 44, "900 K": 52}, "doping_at_that_power_factor_per_cm3": {"300 K": 1e+21, "600 K": 1e+21, "900 K": 1e+21}, "seebeck_coefficient_at_that_power_factor_microvolt_per_K": {"300 K": 158, "600 K": 244, "900 K": 284}, "gap_of_these_bands_eV": 3.05}, "structure": {"cell": {"a": 3.3, "c": 22.372}, "sites": [["Zn", "4f", "1/3", "2/3", 0.1357], ["In", "2a", 0, 0, 0], ["Ga", "2b", 0, 0, 0.25], ["O", "2c", "1/3", "2/3", 0.25], ["O", "4e", 0, 0, 0.1623], ["O", "4f", "1/3", "2/3", 0.0482]], "relaxed_in": "r²SCAN", "starting_structure": "a calculated one from the Materials Project"}, "ground_state": {"method": "r²SCAN", "program": "dft", "energy_above_hull_meV_per_atom": 16, "magnetic_order": "none"}, "notes_on_the_results": {"notes": ["The bands are r²SCAN's, corrected by a fit to HSE06's own levels at 47 k-points. Near the edges the fit misses a point that is left out of it by about 10 meV, on average.", "The bands have a gap of 3.05 eV, against a gap of 1.80 eV in r²SCAN with spin–orbit coupling.", "The sums count the calculated bands' states within 1.2 eV of the band edges, with BoltzTraP2's limit on the Fermi function's argument (fd._FD_XMAX) set to 60. For the second set, our script finds the mean squared velocity at each energy in bins of 0.005 meV, on up to eight randomly shifted k-meshes.", "BoltzTraP2 interpolated the bands from 216 k-points that symmetry leaves distinct, and misses further points near the edges by about 1 meV. The crystal's lattice planes lie up to 22.4 Å apart, so each k-point near a band edge was put on a line of 16 across the zone, at right angles to those planes. As a check, the sums were repeated with lines of half as many, and with a Fourier series that is smoother from one line to the next, each time with other random shifts. That changes the given tables of Seebeck coefficients and conductivities by 5% or less, with a coefficient's size taken as at least 86 μV/K and at most 500. Any that it changes by over 5%, or doesn't give, is null, as is an axis's coefficient wherever its conductivity is. So is any mass or power factor that rests on one, or itself changes by over 10%, or whose best doping isn't settled.", "The values without an axis are for grains of all orientations side by side. It can conduct under 5% as well along c as it does at best, so the coefficient there is of little use.", "The highest power factor is sought among the dopings of 10¹⁷ to 10²¹ per cm³ that give the coefficient the carriers' own sign, and leave the Fermi level within 0.5 eV of the gap. At 300, 600 and 900 K it is still rising at one of those limits."]}, "run_times": {"this_property": ["r²SCAN+SOC single point with band energies, 7 runs (18 atoms, 49 k-points): from 10 s (bands at 7 k-points) to 60 s (bands at 82 k-points) on 16 vCPUs, summing to 3.5 min.", "Gaussian-process model of a hybrid's correction to the bands, 4 runs: 1 to 2 s each on 4 vCPUs (Intel Xeon), summing to 6 s.", "HSE06+SOC single point with band energies, 4 runs (18 atoms, 25 k-points, light settings): from 2.0 min (bands at 9 k-points) to 2.4 min (bands at 12 k-points) on 16 vCPUs, summing to 8.7 min.", "BoltzTraP2, band interpolation and Boltzmann transport, 3 runs (18 atoms, 20 bands): from 55 s (120 irreducible k-points) to 2.0 min (216 irreducible k-points) on 4 vCPUs (Intel Xeon), summing to 4.6 min.", "Together these used 3.6 vCPU-hours."]}}